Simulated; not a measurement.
{"formula": "K6Mg2O5", "space_group": "C2/m", "property": "refractive index and optical absorption", "method": {"name": "r²SCAN by independent particles, moved to HSE06's gap, without excitons, local fields, phonons or spin–orbit coupling", "program": "dft", "known_error": "In our tests on 54 crystals with direct gaps over 1.2 eV, it missed the refractive index measured below the gap by 3% on average, while Abbe numbers were about a quarter too high, and absorption near the edge was often only half the measured."}, "notes": ["The onsets share the error of HSE06's gap. In our tests on 150 semiconductors to which it gave 1 to 4 eV, HSE06 missed the measured gap by 0.3 eV on average, and was up to about 1 eV too narrow in ionic ones.", "The remaining notes are on the crystal's structure and ground state.", "The gap in r²SCAN is typically 20 to 30% too narrow, by our tests."], "structure": {"cell": {"a": 6.594, "b": 12.006, "c": 6.651, "beta": 94.36}, "sites": [["K", "4g", 0, 0.2343, 0], ["K", "4h", 0, 0.2284, 0.5], ["K", "4i", 0.3391, 0, 0.3256], ["Mg", "4i", 0.2092, 0, 0.8179], ["O", "2a", 0, 0, 0], ["O", "8j", 0.187, 0.3656, 0.2789]], "relaxed_in": "r²SCAN", "starting_structure": "a calculated one from the Open Quantum Materials Database"}, "values": {"refractive_index_at_long_wavelengths": 1.65, "electronic_permittivity": 2.71, "refractive_index_at_589_nm": 1.69, "refractive_index_at_589_nm_by_polarisation": {"along b": 1.67, "at 41° from a": 1.67, "at 46° from c": 1.73}, "birefringence_at_long_wavelengths": 0.051, "birefringence_at_589_nm": 0.059, "abbe_number": 17, "onset_of_direct_absorption_at_1_per_μm_eV": 3.48, "onset_above_band_gap_eV": 0.38, "onset_of_direct_absorption_at_10_per_μm_eV": 4.11, "direct_absorption_at_589_nm_per_μm": 0, "efficiency_of_an_ideal_solar_cell_0.5_μm_thick_by_direct_absorption_percent": 1.3}, "ground_state": {"method": "r²SCAN", "program": "dft", "energy_above_hull_meV_per_atom": 86, "magnetic_order": "none"}, "notes_on_the_results": {"notes": ["Every transition is moved up by 0.86 eV, which makes the least direct gap 3.10 eV, as in HSE06. That is also its band gap.", "The transition across r²SCAN's least direct gap, at Γ, is forbidden or nearly so: its Kane energy 2|p|²/m is under 0.01 eV. The first transition at that point whose mean Kane energy is 1 eV or more lies 0.46 eV higher.", "Direct absorption that is under 1 per μm, but can still matter in a thick piece, begins at the least direct gap of 3.10 eV.", "Some polarisation reaches 1 per μm at 3.45 eV, and at 3.58 eV all of them do, a spread of 0.13 eV. The first polarisation lies at 33° from a and the last at 36° from c, 89° apart.", "Up to 10 eV, the mean ε₂, smoothed by 0.1 eV, has peaks of 1.8 at 5.7 eV, 2.5 at 6.5 eV, 2.4 at 7.8 eV and 2.1 at 8.6 eV.", "Sunlight (AM1.5G) offers 1.3 mA/cm² above the band gap of 3.10 eV, of which a film 500 nm thick on a mirror, with no reflection at its front, absorbs 0.5. With only the radiative loss of a perfect absorber with that gap, a film's efficiency would be 1.3%.", "The remaining notes are on the crystal's structure and ground state.", "The crystal's relaxation began in space group Cm with 13 atoms in the primitive cell, and ended within 0.03 Å of the higher symmetry of space group C2/m."]}, "run_times": {"this_property": ["HSE06 single point with band energies (13 atoms, 36 k-points, bands at 3 k-points): 33 s on 16 vCPUs (Intel Xeon).", "r²SCAN single point with independent-particle optics (13 atoms, 72 k-points, 36-point k-mesh for the optics, 103 bands, k·p interpolation between the k-points): 47 s on 4 vCPUs (Intel Xeon).", "r²SCAN single point with independent-particle optics (13 atoms, 72 k-points, 1 k-point for the optics, 22 empty bands): 22 s on 4 vCPUs (Intel Xeon).", "Together these used 13 vCPU-minutes."]}}